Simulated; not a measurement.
{"formula": "ScPd2InGa2", "space_group": "P-3m1", "property": "Bader charges", "method": {"name": "r²SCAN, with Bader's analysis of the density", "program": "our DFT code", "known_error": "In our tests on over 100 crystals, our DFT code's and VASP's mean charges of an element differed by 0.01 e in the median, and by about 0.3 e at most, in perchlorates, where our DFT code's match a calculation with all the electrons."}, "notes": ["A Bader charge is not an oxidation state: in a salt it's usually smaller, and in an alloy it also counts how the atoms share the space.", "Our own script averages the atoms' charges, and gives any maximum of the density on a bond between two like atoms of a non-metal or metalloid to those atoms.", "Electrons between the atoms, as in an electride, count as an atom's unless the density has a maximum there."], "structure": {"cell": {"a": 4.421, "c": 6.115}, "sites": [["Sc", "1a", 0, 0, 0], ["Pd", "2d", "1/3", "2/3", 0.2535], ["In", "1b", 0, 0, 0.5], ["Ga", "2d", "1/3", "2/3", 0.783]], "relaxed_in": "r²SCAN", "starting_structure": "a calculated one from the Alexandria database"}, "values": {"mean_charges_e": {"Sc": 1.54, "Pd": -0.98, "In": 0.36, "Ga": 0.03}, "mean_basin_volumes_Å3": {"Sc": 10.9, "Pd": 20.8, "In": 18.9, "Ga": 16.0}}, "ground_state": {"method": "r²SCAN", "program": "our DFT code", "energy_above_hull_meV_per_atom": 92, "magnetic_order": "none"}, "run_times": {"this_property": ["Our DFT code, r²SCAN single point with Bader charges (6 atoms, 972 k-points): 28 s on 4 vCPUs (Intel Xeon)."]}}